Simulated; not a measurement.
{"formula": "CoNiZnGa", "space_group": "F-43m", "property": "magnetocrystalline anisotropy and orbital moments", "method": {"name": "r²SCAN with spin–orbit coupling, in the projected form, by second variation, summed by tetrahedra", "program": "dft", "known_error": "On 20 ferromagnetic metals in our tests, given their measured structures and orders, it had the measured easy direction for 16 and the anisotropy constant within a factor of two for 10, but another order can reverse its sign. r²SCAN has no unique form for spins that can tilt. On 60 random magnets with small cells, in the DFT code but with smearing, older PAW data and coarser k-meshes, the spin–orbit part in its multicollinear form, which we trust less, differed from the projected form's by a median of 21%, and had the other sign for 6. In the projected form, second variation came within 10% of self-consistent runs for 56 of the 58 of those that had both."}, "notes": ["The anisotropy is for 0 K, and includes the dipolar energy. We haven't tested the orbital moments against measurements.", "The remaining notes are on the crystal's structure and ground state.", "r²SCAN puts the magnetic metals Cr, Fe and Co too low in energy beside many of their compounds, so one that has been made can seem unstable, most of all where that element is among its competing phases.", "r²SCAN can give a metal moments that are too large, or that the real one lacks, and can choose the wrong order."], "values": {"anisotropy_constant_MJ_per_m3": 0.26, "anisotropy_energy_meV_per_magnetic_atom": 0.078, "easy_axis": "c", "direction_is_clear_of_the_k_point_error": true, "orbital_moments_μB": {"spins along c": {"Co": 0.049}, "spins along a": {"Co": 0.054}}}, "structure": {"cell": {"a": 5.734}, "sites": [["Co", "4a", 0, 0, 0], ["Ni", "4b", 0.5, 0.5, 0.5], ["Zn", "4c", 0.25, 0.25, 0.25], ["Ga", "4d", 0.75, 0.75, 0.75]], "relaxed_in": "r²SCAN", "starting_structure": "a calculated one from the Open Quantum Materials Database"}, "ground_state": {"method": "r²SCAN", "program": "dft", "energy_above_hull_meV_per_atom": 8, "magnetic_order": "antiferromagnetic"}, "notes_on_the_results": {"notes": ["In the calculated order, spins are opposed in 2/3 of the Co–Co pairs at 4.05 Å and in none at 5.73 Å. The real crystal's pattern can be another.", "Spin–orbit coupling is added to the collinear state by second variation. In r²SCAN the spin moments within atomic spheres are Co ±1.33 μB.", "The easy axis is c. Spins at right angles to it, along a, cost 0.078 meV per magnetic atom more, so K = 0.265 MJ/m³, to within about 0.011 from the k-points and how they are summed. The order has less symmetry than the crystal, and this is for the domain whose spins are reversed by the shortest step along [011] and kept by that along [110].", "In meV per magnetic atom, the energy along a less that along c is made of +0.083 from spin–orbit coupling in second variation with smearing, +0.000 from removing the smearing and −0.005 from the dipolar fields between the atoms (without a sample's shape). Half the change in each element's spin–orbit energy is Co +0.054, Ni +0.010, Zn +0.004, Ga +0.011. That splits what two elements cause together equally between them, and would add up to the first part if second order were exact.", "Orbital moments are means over a site's atoms, projected on orthogonalised (Löwdin) atomic orbitals, in second variation, and positive where parallel to the atom's spin.", "The dipolar part is summed over the spin density of the run without spin–orbit coupling. It leaves out each atom's field on itself, taking an atom to be all the points that lie nearest to it.", "In its projected form, r²SCAN sees the spin density only along the direction that is being tested, so a tilt of the spins away from that direction has no exchange field.", "The finest k-mesh has 4,536 points. The directions' energies are summed on it by tetrahedra, which have no smearing but converge more slowly with the k-mesh. The density, the spin and orbital moments and the elements' shares have a Gaussian smearing of 0.1 eV. The PAW data and the cutoff, of 561 eV, are the defaults of the DFT code."]}, "run_times": {"this_property": ["r²SCAN single point (8 atoms, 567 k-points, spin-polarised): 28 s on 4 vCPUs (Intel Xeon).", "NumPy and SciPy, dipolar sum over the spin density: 3 s on 4 vCPUs (Intel Xeon).", "r²SCAN single point with force-theorem magnetic anisotropy, continued from the converged state (8 atoms, 567 k-points, 4,536-point k-mesh for the non-self-consistent bands, spin-polarised): 4.7 min on 4 vCPUs (Intel Xeon).", "Together these used 21 vCPU-minutes."]}}